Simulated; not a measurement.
{"formula": "Co2NiZnC", "space_group": "P4/mmm", "property": "plasma frequency and Fermi velocity", "method": {"name": "r²SCAN", "program": "The DFT code and BoltzTraP2 26.3.1", "known_error": "In our tests on 28 metals, its plasma frequencies missed the measured ones by 13% in the median and were mostly too high, most of all in the magnets Fe and FeSn, at 1.7 and 2.6 times the measured."}, "notes": ["BoltzTraP2 interpolated the bands from 629 irreducible k-points. The sums over the Fermi surface are at 300 K, without spin–orbit coupling. The plasma frequency is Drude's, unscreened. All electrons are taken to have one mean free path λ, which isn't calculated. Correlations that make electrons heavier are left out.", "These are the figures of the magnetic order that is given, and can change much with that order.", "The remaining notes are on the crystal's structure and ground state.", "r²SCAN puts the magnetic metals Cr, Fe and Co too low in energy beside many of their compounds, so one that has been made can seem unstable, most of all where that element is among its competing phases.", "r²SCAN can give a metal moments that are too large, or that the real one lacks, and can choose the wrong order."], "caution": "Some of these results are doubtful; see the notes after them.", "values": {"plasma_frequency_eV": 1.46, "rms_fermi_velocity_1e5_m_per_s": 2.39, "resistivity_times_mean_free_path_1e-16_ohm_m2": 75.4, "lowest_plasma_frequency_eV": 1.33, "highest_plasma_frequency_eV": 1.52, "resistivity_times_mean_free_path_along_best_axis_1e-16_ohm_m2": 63.0, "resistivity_times_mean_free_path_along_worst_axis_1e-16_ohm_m2": 124}, "structure": {"cell": {"a": 3.743, "c": 3.739}, "sites": [["Co", "2e", 0, 0.5, 0.5], ["Ni", "1a", 0, 0, 0], ["Zn", "1c", 0.5, 0.5, 0], ["C", "1b", 0, 0, 0.5]], "relaxed_in": "r²SCAN", "starting_structure": "a calculated one from the Alexandria database"}, "ground_state": {"method": "r²SCAN", "program": "dft", "energy_above_hull_meV_per_atom": 136, "magnetic_order": "antiferromagnetic"}, "notes_on_the_results": {"notes": ["The plasma frequency is 1.52 eV in the ab plane and 1.33 along c, with a root mean square of 1.46. On their own k-mesh, these sums have 0.15 states per eV and atom at the Fermi level.", "The resistivity times λ is 63.0 × 10⁻¹⁶ Ω m² in the ab plane and 124 along c, with a harmonic mean of 75.4.", "In this method it has few carriers, whose number rests on a slight overlap of the bands, so these figures are only rough."]}, "run_times": {"this_property": ["r²SCAN single point with band energies, 3 runs (5 atoms, 1,694 k-points, spin-polarised): from 8 s (bands at 629 k-points) to 11 s (bands at 320 k-points) on 16 vCPUs (AMD EPYC), summing to 30 s.", "BoltzTraP2, band interpolation and Boltzmann transport, 2 runs (5 atoms, 8 bands): 6 s (225 irreducible k-points) and 9 s (629 irreducible k-points) on 4 vCPUs (AMD EPYC).", "Together these used 9.0 vCPU-minutes."]}}